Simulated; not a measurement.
{"material": "amorphous Si₀.₉Hf₀.₁O₂ on 4H-SiC", "family": "amorphous insulators on GaN and silicon carbide", "design": {"channel": "4H-SiC", "host": "Si", "guest": "Hf", "share": 0.1, "nitrogen": 0}, "what": "band alignment of amorphous Si₀.₉Hf₀.₁O₂ on 4H-SiC(0001)", "method": "The line-up is the mean of 10 stacks in r²SCAN, and the insulator's edges are the median of 6 vibrating cells in dielectric-dependent PBE0. All were quenched with the learned potential PET-MAD. The channel's edges are HSE06's, with spin–orbit coupling. The code is our DFT code, but for the channel's lattice and spin–orbit shift and the permittivity, which are VASP's. The interfaces are abrupt, with no interlayer. A stack has a gap if r²SCAN gives it over 0.3 eV at its one k-point. The others are averaged in, and the barriers are unsound if they are the majority. The optical permittivity is from r²SCAN in VASP.", "check_against_measurements": {"summary": "Barriers for holes were compared with 18 photoemission values from three groups, mostly of simple oxides on GaN. A change of insulator within one group's values was 0.63 eV off, against 1.03 eV for predicting no change, but among the metal oxides alone it was hardly better than predicting no change. Barriers for electrons failed the same check (1.6 eV off, no better than no change), and oxynitrides, the interface's own dipole and the other properties are unchecked.", "properties": {"barrier for holes": {"bar": "missed, with an error in a change of 0.63 eV, where 0.5 was allowed and predicting no change gives 1.03", "least_change_taken_as_resolved": "0.65 eV"}}, "failed": {"barrier for electrons": "an error in a change of 1.63 eV, against a bar of 0.50 and 1.60 for predicting no change"}}, "known_limit": "Against 12 measured cases on GaN and SiC, ten of this method's conduction edges were within about 0.8 eV, as often high as low. MgO's was about 3 eV too low, and that of an oxide of Al and Ti 1.5 eV too high. So a change in the barrier for electrons between insulators was no better than predicting none.", "caveats": ["By our own rule, a cell is partly crystallised if its cations' strongest Bragg peak is over half a perfect crystal's. Glassy ones have 0.15 to 0.4 of it, and some lie between.", "The hybrid's gaps of these glasses can miss those of real films by about 2 eV either way. Silica's is 9.9 eV against a measured 8.9 (Afanas'ev and Stesmans, 2000), and MgO's barriers on GaN are 2.3 eV for holes and 0.1 for electrons, against a measured 1.2 and 2.8 (Supardan and colleagues, 2019)."], "against_photoemission": "This very pair wasn't compared. In the check's SiO₂ on 4H-SiC, the insulator's conduction edge over the channel's valence edge is 0.13 eV above one group's measured value, and the barrier for holes is 0.88 eV above one group's measured value. This design may miss by another amount.", "percent_of_stacks_with_a_gap": 80.0, "channel_gap_ev": 3.137, "values": {"electron_barrier_ev": 2.43, "hole_barrier_ev": 3.565, "insulator_gap_ev": 9.132, "density_g_cm3": 2.778, "optical_permittivity": 2.253}, "standard_errors_of_sampling": {"electron_barrier_ev": 0.227, "hole_barrier_ev": 0.278, "insulator_gap_ev": 0.124, "density_g_cm3": 0.078, "optical_permittivity": 0.043}, "partly_crystallised_but_counted_with_the_rest": {"stacks": "0 of 10", "cells_of_the_glass": "0 of 6"}, "definitions": "The barrier for holes is the channel's valence edge less the insulator's, and that for electrons is the insulator's conduction edge less the channel's. By our own rule, the glass's valence edge passes over one filled level for every 20 anions, which in oxides usually puts it 0.2 to 0.7 eV under the highest, and with nitrogen can put it further. Its conduction edge passes over up to as many empty levels that are spread over fewer than ten atoms.", "run_times": ["r²SCAN and HSE06 on the channel's crystal in our DFT code (8 atoms): 8 s on 16 vCPUs (Intel Xeon).", "melt, quench and vibrations of the glass with PET-MAD, 6 runs (114 atoms): 2,569 to 2,647 s each on 4 vCPUs (AMD EPYC).", "r²SCAN relaxation of the glass in our DFT code, 6 runs (114 atoms): 123 to 323 s each on 16 vCPUs (AMD EPYC, Intel Xeon).", "levels of the glass in our DFT code, once with HSE06 and twice with dielectric-dependent PBE0, 6 runs (114 atoms): 223 to 369 s each on 16 vCPUs (AMD EPYC, Intel Xeon).", "melt and quench of the insulator on the channel with PET-MAD, 10 runs (288 atoms): 881 to 2,048 s each on 16 vCPUs (AMD EPYC, Intel Xeon).", "r²SCAN relaxation of the stack in our DFT code, 10 runs (384 atoms): 214 to 573 s each on 16 vCPUs (AMD EPYC, Intel Xeon)."]}